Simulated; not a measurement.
{"property": "energy of a planar fault in a random alloy", "host": "Au", "host_structure": "fcc", "alloy": "Au(1−x)Pd(x) at x = 0.5", "fault": "intrinsic stacking fault on (1 1 1)", "series": ["The intrinsic stacking fault on (1 1 1) in fcc Au(1−x)Pd(x)"], "definition": "The energy is the excess over the same cell before it slips, for each unit of area. It's the mean over six planes, each slipped in turn, with no atoms changing places, and so with no segregation. The alloy is taken as random, in the host's structure, and needn't be stable so.", "method": "r²SCAN, with plane waves and PAW, in a leaning periodic cell of 72 atoms with no vacuum, and one fault in its 14 Å. The cell is a special quasirandom one of our own making, with as many guests in each plane, annealed so that their pairs, and the changes in those on slipping, are near a random alloy's. Its volume and atoms were relaxed. After each slip the atoms and the cell's height relaxed again. The plane waves faded out smoothly about a cutoff of 420 eV, with Gaussian smearing of 0.2 eV, and energies are taken to zero width. It was relaxed on 3×3×2 k-points, and its energy is on 5×5×4. The DFT code's search for lower electronic states ran on each final structure, on the coarser mesh, and included magnetic ones. PBEsol and RPBE repeated every slip as single points on r²SCAN's structures, at 360 and 360 eV. The structures were scaled by 0.990 for PBEsol and 1.018 for RPBE, which brings the pure host to that functional's own volume. There is no spin–orbit coupling, and no vibration or temperature. r²SCAN took 3 such cells, from different seeds, and the energy is their mean. The other methods took the first alone, and add r²SCAN's change from that to the mean. The details below are the first's.", "known_errors": "The changes from the pure host missed their check against six measured alloys, of Cu, Ag, Ni and Ge. All fell, as measured, but five fell too far, and the median error was 91% (19 mJ/m²). In Cu that can take the energy below zero, where the measured ones stay positive. The one semiconductor was GeSi, whose measured change is within its own error. Real alloys needn't be random. Denser k-meshes moved three metallic alloys' energies by about 2 mJ/m² or less, which is up to a third of a small one. Six pure metals in this short cell were within 3 mJ/m² of their own records, which is 16% for Ag. Dilute cells from different seeds can be alike, and then understate the error. ", "fault_energy_mJ_per_m2": {"r2SCAN": 107, "PBEsol": 117, "RPBE": 89.3}, "agreement": "The methods agree on the sign. They span 27.7, or 27% of their mean size.", "by_cell_r2SCAN_mJ_per_m2": [106, 108, 107], "by_slip_mJ_per_m2": {"r2SCAN": [106, 104, 112, 84.2, 98.4, 132], "PBEsol": [116, 114, 122, 97.9, 109, 138], "RPBE": [88.6, 86.8, 93.3, 70.5, 81.9, 109]}, "standard_deviation_of_single_slips_r2SCAN_mJ_per_m2": 15.7, "at_the_fault_r2SCAN": {"on_the_coarser_mesh_mJ_per_m2": 97.3, "expansion_along_the_normal_ang": 0.05, "bonds_across_a_plane": {"Au–Au": {"count": 9.0, "mean_ang": 2.88}, "Au–Pd": {"count": 18.0, "mean_ang": 2.86}, "Pd–Pd": {"count": 9.0, "mean_ang": 2.845}}}, "before_the_slip_r2SCAN": {"a_ang": 4.016, "a_over_the_host's": 0.9738, "bonds_in_the_cell": {"Au–Au": {"count": 107.0, "mean_ang": 2.864}, "Au–Pd": {"count": 218.0, "mean_ang": 2.836}, "Pd–Pd": {"count": 107.0, "mean_ang": 2.824}}, "mean_bader_charges_e": {"Au": -0.05, "Pd": 0.05}, "cell_ang": [[8.52, -4.919, 0.0], [0.0, 9.838, 0.0], [0.0, 0.0, 13.913]], "atoms_ang": ["Au 1.446 0.816 1.182", "Au 2.880 3.262 1.168", "Pd 4.263 0.798 1.181", "Pd 5.692 3.288 1.164", "Au 7.057 0.805 1.169", "Au 0.028 8.221 1.144", "Au 1.449 5.749 1.139", "Pd 2.876 -1.631 1.147", "Pd 4.281 5.750 1.157", "Pd 5.647 -1.661 1.157", "Au 7.073 -4.058 1.148", "Pd -0.013 3.273 1.144", "Pd 2.861 1.618 3.482", "Au 4.286 4.091 3.503", "Pd 5.647 1.634 3.474", "Au 7.103 4.138 3.490", "Au -0.019 6.569 3.490", "Pd 1.434 -0.810 3.467", "Au 2.891 6.593 3.475", "Pd 4.258 -0.819 3.442", "Pd 5.682 -3.270 3.497", "Au 7.071 -0.875 3.454", "Pd 0.008 1.628 3.485", "Au 1.427 4.067 3.473", "Pd -0.008 0.007 5.782", "Au 1.424 2.452 5.800", "Au 2.844 -0.015 5.755", "Pd 4.245 2.475 5.800", "Au 5.661 -0.033 5.772", "Au 7.035 2.492 5.815", "Au -0.002 4.888 5.826", "Au 1.448 7.384 5.803", "Pd 2.868 4.921 5.807", "Pd 4.287 -2.478 5.809", "Pd 5.656 4.945 5.806", "Pd 7.093 -2.483 5.788", "Au 1.405 0.838 8.118", "Pd 2.852 3.302 8.108", "Au 4.264 0.848 8.105", "Pd 5.642 3.303 8.118", "Au 7.087 0.798 8.175", "Au -0.006 8.196 8.123", "Au 1.453 5.705 8.132", "Pd 2.865 -1.642 8.113", "Pd 4.261 5.739 8.096", "Pd 5.679 -1.650 8.100", "Au 7.066 -4.075 8.077", "Pd -0.010 3.271 8.138", "Au 2.839 1.680 10.436", "Pd 4.256 4.102 10.404", "Pd 5.689 1.645 10.439", "Au 7.066 4.099 10.441", "Pd 0.005 6.550 10.445", "Au 1.407 -0.812 10.479", "Au 2.835 6.549 10.431", "Au 4.277 -0.813 10.431", "Au 5.678 -3.271 10.450", "Pd 7.114 -0.837 10.430", "Pd -0.026 1.653 10.433", "Pd 1.404 4.086 10.411", "Pd -0.011 0.018 12.755", "Au 1.379 2.434 12.738", "Pd 2.837 -0.016 12.779", "Au 4.290 2.453 12.756", "Au 5.662 -0.044 12.758", "Au 7.123 2.483 12.744", "Au 0.001 4.907 12.713", "Pd 1.443 7.397 12.760", "Au 2.878 4.929 12.727", "Pd 4.252 -2.463 12.781", "Pd 5.680 4.936 12.765", "Pd 7.078 -2.468 12.751"]}, "run_times": ["r²SCAN relaxation of the perfect crystal, in the DFT code (1 atoms): 12 s on 8 vCPUs (AMD EPYC).", "r²SCAN relaxation and single point of the perfect alloy, in the DFT code, 3 runs (72 atoms): 1,144 to 1,540 s each on 16 vCPUs (AMD EPYC, AMD EPYC 9755, Intel Xeon).", "r²SCAN relaxation and single point of the alloy, slipped on one plane, in the DFT code, 18 runs (72 atoms): 535 to 2,268 s each on 16 vCPUs (AMD EPYC, Intel Xeon).", "PBEsol search for the perfect crystal's volume, in the DFT code (1 atoms): 5 s on 8 vCPUs (AMD EPYC).", "PBEsol single points on r²SCAN's structures, in the DFT code, 7 runs (72 atoms): 235 to 651 s each on 16 vCPUs (AMD EPYC, AMD EPYC 9755, Intel Xeon).", "RPBE search for the perfect crystal's volume, in the DFT code (1 atoms): 5 s on 8 vCPUs (AMD EPYC).", "RPBE single points on r²SCAN's structures, in the DFT code, 7 runs (72 atoms): 219 to 452 s each on 16 vCPUs (AMD EPYC, AMD EPYC 9755, Intel Xeon, Intel Xeon 6975P-C)."]}